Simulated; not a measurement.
{"formula": "EuC6", "space_group": "P6_3/mmc", "property": "surface energy and work function", "of": {"face": "(0 0 0 1)", "terminations": ["6 C, with Eu at 2.39 Å beneath it as cut", "Eu, with 6 C at 2.39 Å beneath it as cut"]}, "method": {"name": "r²SCAN on a slab", "program": "dft", "known_error": "In our r²SCAN tests on four faces of Fe and Ni, work functions were 0.25 to 1.0 eV too low, and Fe's mean surface energy matched measurement; other magnets' are untested."}, "notes": ["The slab was started in the crystal's magnetic order, and no other was tried at the face.", "The surface stress is rough: in our test on one face of a metal, it went from 0.8 to 1.9 N/m with the mesh and the thickness.", "The moments are sizes, for each element's outermost atoms, however deep those lie. Each is within a sphere whose radius is about 0.4 of its atom's shortest bond, so a change in that bond at the face changes the value by that alone.", "The cut breaks 37.2 Eu–C (2.79 Å) bonds per nm², for the two new faces together.", "The slab's two sides differ, so its energy and stress are their means, and any pair of numbers is in the order of the terminations.", "The slab is bare and stoichiometric. A learned potential (PET-OMat) chose its cut and starting positions, from which r²SCAN relaxed it, with its middle held. A reconstruction may have been missed, and no other thickness was tried.", "The remaining notes are on the crystal's structure and ground state.", "r²SCAN puts Eu's filled 4f levels too high, which narrows the gap of a compound of divalent Eu or closes it, and its volume can be 5% too small.", "r²SCAN can choose the wrong magnetic order in a metal."], "values": {"mean_surface_energy_J_per_m2": 0.44, "work_function_eV": [3.61, 2.91], "mean_tensile_surface_stress_averaged_over_directions_N_per_m": 1.7, "outer_atoms_move_out_from_slab_middle_A": [{"C": 0.05}, {"Eu": -0.03}], "moment_within_spheres_of_topmost_atoms_μB": [{"Eu": 6.79}, {"Eu": 6.9}], "their_moment_within_spheres_in_the_crystal_μB": [{"Eu": 6.79}, {"Eu": 6.79}]}, "structure": {"cell": {"a": 4.316, "c": 9.551}, "sites": [["Eu", "2c", "1/3", "2/3", 0.25], ["C", "12i", 0.3335, 0, 0]], "relaxed_in": "r²SCAN", "starting_structure": "a calculated one from the Materials Project", "slab": {"atoms": 28, "thickness_A": 19.1, "surface_cell": {"a": 4.32, "b": 4.32, "gamma": 120.0}}}, "ground_state": {"method": "r²SCAN", "program": "dft", "energy_above_hull_meV_per_atom": 0, "magnetic_order": "antiferromagnetic"}, "notes_on_the_results": {"notes": ["Another cut of this face gives 0.45 J/m², as the mean of its two sides."]}, "run_times": {"this_property": ["The learned potential PET-OMat, first guess at the structure, which DFT may not use (28 atoms): 10 s on 4 vCPUs (AMD EPYC).", "The learned potential PET-OMat, screening and relaxations of candidate slabs, 2 runs: 6.4 min (at most 96 atoms, 4 faces) and 14 min (at most 200 atoms, 7 faces) on 16 vCPUs (AMD EPYC).", "r²SCAN relaxation in a fixed cell, 2 runs (28 atoms, 81 k-points, spin-polarised, cell with vacuum): 35 s (5 steps) and 52 s (6 steps) on 16 vCPUs.", "r²SCAN single point, 3 runs (28 atoms, spin-polarised): from 28 s (676 k-points) to 77 s (169 k-points, cell with vacuum) on 16 vCPUs, summing to 2.9 min.", "Together these used 6.7 vCPU-hours.", "These runs were for 2 cuts of its faces together."]}}